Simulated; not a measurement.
{"formula": "TiCrAg", "space_group": "P4/nmm", "property": "plasma frequency and Fermi velocity", "method": {"name": "r²SCAN", "program": "The DFT code and BoltzTraP2 26.3.1", "known_error": "In our tests on 28 metals, its plasma frequencies missed the measured ones by 13% in the median and were mostly too high, most of all in the magnets Fe and FeSn, at 1.7 and 2.6 times the measured."}, "notes": ["BoltzTraP2 interpolated the bands from 510 irreducible k-points. The sums over the Fermi surface are at 300 K, without spin–orbit coupling. The plasma frequency is Drude's, unscreened. All electrons are taken to have one mean free path λ, which isn't calculated. Correlations that make electrons heavier are left out.", "These are the figures of the magnetic order that is given, and can change much with that order.", "The remaining notes are on the crystal's structure and ground state.", "r²SCAN puts the magnetic metals Cr, Fe and Co too low in energy beside many of their compounds, so one that has been made can seem unstable, most of all where that element is among its competing phases.", "r²SCAN can give a metal moments that are too large, or that the real one lacks, and can choose the wrong order."], "values": {"plasma_frequency_eV": 2.56, "rms_fermi_velocity_1e5_m_per_s": 3.78, "resistivity_times_mean_free_path_1e-16_ohm_m2": 33.2, "lowest_plasma_frequency_eV": 1.45, "highest_plasma_frequency_eV": 2.97, "resistivity_times_mean_free_path_along_best_axis_1e-16_ohm_m2": 27.1, "resistivity_times_mean_free_path_along_worst_axis_1e-16_ohm_m2": 60.1}, "structure": {"origin_choice": 2, "cell": {"a": 2.924, "c": 11.03}, "sites": [["Ti", "2c", 0.25, 0.25, 0.2195], ["Cr", "2c", 0.25, 0.25, 0.9361], ["Ag", "2c", 0.25, 0.25, 0.5929]], "relaxed_in": "r²SCAN", "starting_structure": "a calculated one from the Alexandria database"}, "ground_state": {"method": "r²SCAN", "program": "dft", "energy_above_hull_meV_per_atom": 46, "magnetic_order": "antiferromagnetic"}, "notes_on_the_results": {"notes": ["The plasma frequency is 2.97 eV in the ab plane and 1.45 along c, with a root mean square of 2.56. On their own k-mesh, these sums have 0.28 states per eV and atom at the Fermi level.", "The resistivity times λ is 27.1 × 10⁻¹⁶ Ω m² in the ab plane and 60.1 along c, with a harmonic mean of 33.2."]}, "run_times": {"this_property": ["r²SCAN single point with band energies (6 atoms, 864 k-points, bands at 84 k-points, spin-polarised): 35 s on 4 vCPUs (AMD EPYC).", "r²SCAN single point with band energies, 4 runs (6 atoms, 864 k-points, spin-polarised): from 18 s (bands at 207 k-points) to 25 s (bands at 320 k-points) on 16 vCPUs (AMD EPYC), summing to 87 s.", "BoltzTraP2, band interpolation and Boltzmann transport, 3 runs (6 atoms, 12 bands): from 6 s (84 irreducible k-points) to 8 s (510 irreducible k-points) on 4 vCPUs (AMD EPYC), summing to 20 s.", "Together these used 27 vCPU-minutes."]}}